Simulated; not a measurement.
{"formula": "AcMg4In2", "space_group": "R-3m", "property": "orbital make-up of the electronic states", "method": {"name": "r²SCAN, with Löwdin's projections of the states", "program": "our DFT code", "known_error": "In our tests on 61 crystals, our DFT code and VASP agreed within 0.05 eV on a centre and 1 point on a share nine times in ten, but another choice of orbitals often changes a share by 10 to 60% of itself, and typically moves a centre by 0.1 eV, or by 0.3 for an early metal's d and 0.7 for a metal's p."}, "notes": ["Our DFT code projects the states on free atoms' orbitals, made orthogonal by Löwdin's method, and our own script averages over energy, so counts and shares are approximate.", "A shell's centre is the mean energy of the middle 80% of its filled states, over all its element's atoms, and its marks are the means around their 10% and 90% points. Its count includes its share of the bonds, so a formally empty shell has one too.", "Energies are from the Fermi level, and states are counted down to −12 eV, or −17 for Ac 6d, In 5s and In 5p. A shell may have gaps between its marks, so its centre is a mean and needn't be a level. Weight in a distant band can pull a mark far out, and the centre too.", "Densities of states are of both spins, and are converged to about 5%, except beside narrow peaks and in dips. Those at the Fermi level are averaged over about 0.1 eV, so beside a steep edge they take in its tail.", "The rest of the states lies in shells that aren't named, such as most elements' outer s, or in no orbital, as between the atoms. Most metals' empty p shells aren't projected on, so their neighbours' counts and shares take in part of that weight.", "The d shell of Ac is wide enough to take in part of the neighbours' states, so its weight in the filled states and at the Fermi level can be too high.", "The f shell of Ac is empty in the free atom, so its count is mixed in from other states, and its weight in the filled states and at the Fermi level depends much on the projection.", "These states are calculated without spin–orbit coupling, which would split In 5p."], "structure": {"cell": {"a": 4.922, "c": 26.426}, "sites": [["Ac", "3a", 0, 0, 0], ["Mg", "6c", 0, 0, 0.141], ["Mg", "6c", 0, 0, 0.4325], ["In", "6c", 0, 0, 0.2553]], "relaxed_in": "r²SCAN", "starting_structure": "a calculated one from the Open Quantum Materials Database"}, "values": {"filled_shells": {"Ac 6d": {"electrons_per_atom": 2.4, "centre_eV": -1.91, "lower_mark_eV": -5.7, "upper_mark_eV": -0.3}, "Ac 5f": {"electrons_per_atom": 0.3, "centre_eV": -2.25, "lower_mark_eV": -5.9, "upper_mark_eV": -0.4}, "In 5s": {"electrons_per_atom": 1.4, "centre_eV": -5.81, "lower_mark_eV": -7.2, "upper_mark_eV": -2.9}, "In 5p": {"electrons_per_atom": 3.3, "centre_eV": -2.07, "lower_mark_eV": -4.6, "upper_mark_eV": -0.7}}, "states_at_the_fermi_level_per_eV_per_atom": 0.34, "mean_states_per_eV_per_atom_in_ranges_from_the_fermi_level": {"−1.5 to 0 eV": 0.5, "−0.3 to 0 eV": 0.32, "0 to 0.3 eV": 0.4, "0 to 1.5 eV": 0.39}, "shares_at_the_fermi_level_percent": {"Ac 6d": 33, "In 5p": 24, "Ac 5f": 3, "In 5s": 2, "the rest": 37}, "states_at_the_fermi_level_per_eV_per_atom_of_its_element": {"Ac 6d": 0.79, "Ac 5f": 0.079, "In 5s": 0.023, "In 5p": 0.29}}, "ground_state": {"method": "r²SCAN", "program": "our DFT code", "energy_above_hull_meV_per_atom": 18, "magnetic_order": "none"}, "notes_on_the_results": {"notes": ["Within 1.5 eV of the Fermi level the density of states, per eV and atom and averaged over about 0.1 eV, is highest (0.81) at −1.05 eV. It stays above half of that from −2.03 to −0.48 eV, which reaches beyond those 1.5 eV. Within 1.5 eV of the Fermi level it is lowest (0.25) at +0.60 eV."]}, "run_times": {"this_property": ["Our DFT code, r²SCAN single point with density of states (7 atoms, 9×9×9 k-mesh, 16×16×16 k-mesh for the density of states): 42 s on 16 vCPUs (Intel Xeon)."]}}